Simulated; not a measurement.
{"formula": "Ba3RhAg", "space_group": "P2_1/m", "property": "plasma frequency and Fermi velocity", "method": {"name": "r²SCAN", "program": "The DFT code and BoltzTraP2 26.3.1", "known_error": "In our tests on 28 metals, its plasma frequencies missed the measured ones by 13% in the median and were mostly too high, most of all in the magnets Fe and FeSn, at 1.7 and 2.6 times the measured."}, "notes": ["BoltzTraP2 interpolated the bands from 1064 irreducible k-points. The sums over the Fermi surface are at 300 K, without spin–orbit coupling. The plasma frequency is Drude's, unscreened. All electrons are taken to have one mean free path λ, which isn't calculated. Correlations that make electrons heavier are left out."], "values": {"plasma_frequency_eV": 2.0, "rms_fermi_velocity_1e5_m_per_s": 3.8, "resistivity_times_mean_free_path_1e-16_ohm_m2": 49.5, "lowest_plasma_frequency_eV": 1.61, "highest_plasma_frequency_eV": 2.18, "resistivity_times_mean_free_path_along_best_axis_1e-16_ohm_m2": 43.0, "resistivity_times_mean_free_path_along_worst_axis_1e-16_ohm_m2": 66.3}, "structure": {"cell": {"a": 9.228, "b": 4.522, "c": 9.776, "beta": 101.88}, "sites": [["Ba", "2e", 0.0659, 0.25, 0.3381], ["Ba", "2e", 0.2539, 0.25, 0.9626], ["Ba", "2e", 0.6135, 0.25, 0.3655], ["Rh", "2e", 0.1798, 0.25, 0.68], ["Ag", "2e", 0.6718, 0.25, 0.7533]], "relaxed_in": "r²SCAN", "starting_structure": "a calculated one from the Alexandria database"}, "ground_state": {"method": "r²SCAN", "program": "dft", "energy_above_hull_meV_per_atom": 38, "magnetic_order": "none"}, "notes_on_the_results": {"notes": ["The plasma frequency is 2.18 eV along b, 2.15 at 5° from a and 1.61 at 5° from the normal to the ab plane, with a root mean square of 2.00. On their own k-mesh, these sums have 0.42 states per eV and atom at the Fermi level.", "The resistivity times λ is 43.0 × 10⁻¹⁶ Ω m² along b, 44.8 at 2° from the normal to the bc plane and 66.3 at 2° from c, with a harmonic mean of 49.5."]}, "run_times": {"this_property": ["r²SCAN single point with band energies, 7 runs (10 atoms, 120 k-points): from 14 s (bands at 56 k-points) to 59 s (bands at 1,064 k-points) on 16 vCPUs (AMD EPYC), summing to 3.8 min.", "BoltzTraP2, band interpolation and Boltzmann transport, 4 runs (10 atoms): from 2 s (5 bands, 56 irreducible k-points) to 5 s (6 bands, 1,064 irreducible k-points) on 4 vCPUs (AMD EPYC), summing to 12 s.", "Together these used 61 vCPU-minutes."]}}